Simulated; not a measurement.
{"formula": "ZnSiN2", "space_group": "Pna2_1", "property": "an insulator's band gap by Slater's half-occupation idea, a semilocal stand-in for GW", "method": {"name": "the DFT-1/2 method, starting from the crystal as relaxed in r²SCAN", "program": "VASP 6.6.1; Quantum ESPRESSO 7.5 for the free atoms' tabulated potentials", "run_in": "PBEsol-1/2", "in_general": "Ferreira, Marques and Teles's method (2008) adds to PBEsol the change in an atom's potential on losing half an electron, cut off to give the widest gap. It is self-consistent, without spin–orbit coupling. Quantum ESPRESSO's atomic code gives that change in the potential, and VASP the levels. Our own scripts trim the change, add it to the PAW data, choose the shells and radii, and find the band edges.", "caveats": ["Its base functional and its rule for d shells were kept here partly because the alternatives overshot measured gaps further, and this crystal may have been among those compared."]}, "values": {"band_gap_in_PBEsol-1/2_in_eV": 5.16, "excess_of_the_least_direct_gap_over_the_band_gap_in_PBEsol-1/2_in_eV": 0.35}, "structure": {"cell": {"a": 5.235, "b": 6.254, "c": 5.022}, "sites": [["Zn", "4a", 0.0836, 0.1245, 0], ["Si", "4a", 0.0727, 0.6251, 0.001], ["N", "4a", 0.0555, 0.5988, 0.3469], ["N", "4a", 0.1077, 0.1519, 0.4055]], "relaxed_in": "r²SCAN", "starting_structure": "a calculated one from the Materials Project"}, "notes_on_the_results": {"notes": ["Band gap in PBEsol-1/2, by VASP, on the structure that r²SCAN gave: 5.16 eV, indirect, from the zone-boundary point k = (0, 0.5, 0.5) to Γ. The least direct gap is 5.52 eV, at Γ. Here k is in the reciprocal axes of the conventional cell.", "In plain PBEsol, the valence top's projection on the atoms' orbitals is 73% N p and 15% Zn d. Zn 3d held at least a quarter of the top at a later stage, once another shell had been corrected. Half an electron was taken from each of N 2p and Zn 3d.", "The radii were scanned on a coarser k-mesh, where plain PBEsol gives a gap of 3.35 eV. Each shell was scanned with the other kept shells corrected. With N 2p's potential cut off at 1.32, 1.55 and 1.81 Å, the gap is 4.91, 5.16 and 4.90 eV, against 3.55 without it, so 1.54 Å was taken, at the peak of a curve through those. With Zn 3d's potential cut off at 0.69, 0.80 and 0.94 Å, the gap is 5.14, 5.16 and 5.14 eV, against 4.66 without it, so 0.80 Å was taken.", "With the correction, the projection is 77% N p and 15% Zn d at the valence top, and 56% N s and 32% Zn s at the conduction bottom. Only 57% of the bottom projects on the atoms' orbitals, so much of it lies outside their spheres, which those shares don't show.", "Band gap in r²SCAN itself, by our DFT code in the ground state: 3.87 eV, indirect, from the zone-boundary point k = (0, 0.5, 0.5) to Γ."]}, "run_times": {"this_calculation": ["VASP, PBEsol-1/2 ground state and band-edge search, with the coarser runs that choose the correction (16 atoms, 72 k-points): 6.1 min on 16 vCPUs (AMD EPYC)."]}}